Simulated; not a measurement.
{"fragment": "SiHCl3", "formula": "SiHCl3", "covered_by": "F*, 8 in the cell, or 5.1 a nm²", "face": "IrSi(011)", "about": "Part of a network of reactions for the thermal atomic layer deposition of IrSi on itself. The slab was cut from the crystal at rev-vdW-DF2's lattice (a = 5.556, b = 3.295, c = 6.265 Å), and is 7.4 Å thick, with its lowest 50% of atoms held and Si outermost. In rev-vdW-DF2 it had the lowest surface energy, by only 1 to 3%, of 38 endings of 9 low-index faces that aren't polar, each in its smallest cell, at chemical potentials midway between those of the film's equilibria with its two neighbouring solids. In rev-vdW-DF2's tests of this slab with Cl, CO and an adatom, a finer k-mesh than the energies' moved an energy of adsorption by up to 0.03 eV (1.6%), and more held layers by 0.07 eV (4.1%), where the percentages are of those energies' mean size.", "method": "Plane-wave PAW DFT in our DFT code. rev-vdW-DF2 made the structures and vibrations, from starts that learned potentials proposed, and r²SCAN+rVV10, optB88-vdW and RPBE are single points on those structures. optB88-vdW is close kin to rev-vdW-DF2, so their agreement shows little. RPBE has no dispersion, so it binds large fragments too weakly, to the slab and to each other. A star marks what is adsorbed. Energies are electronic, with no zero-point energy unless they say so. PET-MAD ran with D3 dispersion. The slab is Ir48Si48, with its lowest 48 atoms held, in a cell of 1.57 nm² by 27.5 Å, with a dipole correction. Its k-mesh is 2×2 shifted for structures and 2×2 shifted for energies, which are extrapolated from a Gaussian smearing of 0.2 eV. Each energy had a search for lower electronic states. rev-vdW-DF2's also tested for a magnet, and the other methods have spin only where it found one. In a bond or a structure the slab's atoms are marked (s) and the layer's (l), and z is from the slab's highest atom under the layer alone. Atoms count as bonded within 1.22 times the sum of their covalent radii plus 0.1 Å, and hollows of different stacking aren't told apart. Wavenumbers are with the slab held still, so by the reduced mass the stretch of a bond to one of its atoms is too low, by up to about half where that atom is much the lighter. The layer is held still too, so the stretch of a heavy atom's bond to one of its light atoms can be several times too low. The layer's copies are spectators, and whatever the equation names is added to them. Every structure has that same count, which stay whole on the slab but are arranged anew, and its energy is taken against the layer alone, as its own search arranged it, which needn't be the lowest way. What is added can squeeze the spectators into the rest of a small cell, which can cost more than on a wide face at this coverage. Only a metal atom that is added, bare or in a complex, may bond to spectators, and not if one of its ligands is their like. Any other bond to one counts as another species, and so as another step. Whether such a layer would form, or last at a process's temperature, isn't tested here.", "the_layer_alone_in_rev-vdW-DF2": {"copies_by_their_bonds": {"F to 1 Si": 8}}, "known_errors": ["Against 9 binding energies of H, O and small molecules on Ru, Rh and Ir, derived from measurements, the mean absolute error was 0.33 eV (29% of the mean size) in rev-vdW-DF2, 0.49 (43%) in r²SCAN+rVV10, 0.33 (29%) in optB88-vdW and 0.29 (25%) in RPBE. In rev-vdW-DF2, all of them were too strong. RPBE's error is mostly that of NH₃ and two alkanes, which it binds too weakly or not at all. In rev-vdW-DF2, 7 differences between them of over 0.2 eV (0.61 on average) were 25% off, and 100% had the right sign. So rev-vdW-DF2 missed our pass mark (0.2 eV and 25%, with differences under 50% off and 85% right in sign). Trends between faces are barely tested. No measured case had a halogen, a precursor or a large ligand, or was on Mo or a compound.", "That check is of clean faces. Among spectators only two values were checked, water's binding among O on Ru and CO's barrier to burning among O on Rh (with 0.44 of a layer, against the measured 0.5), and the mean absolute error was 0.18 eV (20% of the mean size) in rev-vdW-DF2, 0.33 (37%) in r²SCAN+rVV10, 0.18 (21%) in optB88-vdW and 0.27 (30%) in RPBE. These are too few for a pass.", "A lower arrangement may exist. A fragment that is no step's reactant has seldom had such a start.", "Of 161 random states and tops on covered faces, a search twice as long from another seed found one lower by over 0.1 eV for 29 (18%), by 1.12 eV at most, and only a higher one for 25. It found one for 1 of the 2 that had none.", "In 14 random cases with no spin in the narrower cells, VASP's r²SCAN+rVV10 gave the saddles' heights over their two ends within 0.008 eV of this program's on average (1.0% of their mean size), and 0.04 eV at worst."], "search": "The learned potential PET-MAD relaxed 56 starts, and then 32 changes to the lowest. The starts brought the free molecule down onto the layer or into a hole in it, or took its poses from the clean face, so a lower form may lie behind a barrier. Some were set aside, as it broke up (3 starts); one of the slab's atoms left its site (2 starts); a spectator rose out of contact with the slab (1 start). Another learned potential relaxed the lowest again. DFT relaxed 6 of the proposed structures.", "reaction": "SiHCl3(g) → SiHCl3*", "its_energy_eV": {"covered": {"rev-vdW-DF2": -0.47, "r²SCAN+rVV10": -0.59, "optB88-vdW": -0.6, "RPBE": 0.44, "range": "1.04 eV, 198% of their mean size (0.13 eV without RPBE)", "signs": "differ, but only by RPBE's"}, "clean": {"rev-vdW-DF2": -0.47, "r²SCAN+rVV10": -0.54, "optB88-vdW": -0.55, "RPBE": 0.25}}, "rise_from_the_clean_face_eV": {"rev-vdW-DF2": 0.0, "r²SCAN+rVV10": -0.04, "optB88-vdW": -0.05, "RPBE": 0.19, "range": "0.24 eV, of values near zero (0.05 eV without RPBE)", "signs": "differ, but only by RPBE's"}, "in_rev-vdW-DF2": {"bonded": "no bond to the slab", "bonded_on_the_clean_face": "no bond to the slab", "bonds_to_the_slab_Å": "none, and the nearest contact is 2.04 Å", "own_bonds_Å": {"Cl1–Si2": 2.03, "Si2–H3": 1.54, "Si2–Cl4": 2.04, "Si2–Cl5": 2.03}, "bader_charge_e": 0.11, "bader_charges_e": {"Cl1": -0.7, "Si2": 2.77, "H3": -0.56, "Cl4": -0.7, "Cl5": -0.69}, "work_function_eV": {"the_layer_alone": 6.68, "with_it": 6.43}, "wavenumbers_cm-1": "34 46 55 57 74 79 168 178 255 461 588 591 727 765 1749", "to_the_nearest_spectators_Å": ["Cl4–F(l) 3.16", "Si2–F(l) 3.18", "Cl1–F(l) 3.21"], "structure_Å": "Cl1 0.00 0.00 3.13; Si2 0.68 -1.88 2.77; H3 1.09 -1.89 1.28; Cl4 -0.75 -3.31 2.97; Cl5 2.26 -2.28 3.98; F(l) -2.54 -1.11 1.59; F(l) 2.37 -4.30 1.59; F(l) -1.40 2.45 1.59"}, "run_times": ["a search for a fragment's layers with the learned potential PET-MAD (120 atoms): 2,787 s on 16 vCPUs (AMD EPYC).", "anneals by molecular dynamics, and relaxations with a learned potential, and not DFT (104 atoms): 129 s on one shared H100.", "relaxations with a learned potential, and not DFT, 2 runs (104 to 109 atoms): 2 s each on one shared H100.", "rev-vdW-DF2 relaxation of a slab in our DFT code, 7 runs (104 to 109 atoms): 118 to 604 s each on 16 vCPUs (AMD EPYC, Intel Xeon).", "rev-vdW-DF2 single point on a slab in our DFT code, with a search for lower electronic states, 4 runs (104 to 109 atoms): 58 to 602 s each on 16 vCPUs (AMD EPYC, Intel Xeon).", "a search for a fragment's poses with the learned potential PET-MAD (101 atoms): 462 s on 16 vCPUs (AMD EPYC).", "a search for a fragment's poses among spectators with the learned potential PET-MAD (109 atoms): 329 s on 16 vCPUs (Intel Xeon).", "r²SCAN+rVV10 single point on a slab in our DFT code, with a search for lower electronic states, 2 runs (104 to 109 atoms): 167 to 242 s each on 16 vCPUs (AMD EPYC, Intel Xeon).", "optB88-vdW single point on a slab in our DFT code, with a search for lower electronic states, 2 runs (104 to 109 atoms): 88 to 103 s each on 16 vCPUs (Intel Xeon).", "RPBE single point on a slab in our DFT code, with a search for lower electronic states, 2 runs (104 to 109 atoms): 39 to 65 s each on 16 vCPUs (Intel Xeon).", "rev-vdW-DF2 force constants of an adsorbate by finite differences in our DFT code (109 atoms): 1,157 s on 16 vCPUs (Intel Xeon)."]}